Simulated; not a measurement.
{"formula": "AgScSe2", "space_group": "P-3m1", "property": "point defect", "of": {"defect": "interstitial Se"}, "method": {"name": "r²SCAN supercell at one k-point, searched from several starting structures in PBEsol, corrected for its size, and set against HSE06's band edges", "program": "VASP 6.6.1, with our DFT code for the band edges and the permittivity, and pydefect 0.10.1 for the correction"}, "notes": ["Charges from +4 to −2 were calculated, in a supercell of 48 atoms whose images lie 10.2 Å apart. There, at one mean-value k-point, away from Γ, VASP relaxed 24 defect structures with PBEsol, and then, with r²SCAN, the best at each charge that the defect held. A relaxation stops, often at its first step in the second functional, once it is predicted to gain under 4 meV more in the first or 8 meV in the second, and that gain is counted. One that runs out of steps may have up to 50 meV left. The size correction (after Kumagai and Oba) uses a static permittivity of 16 to 27 by axis.", "The remaining notes are on the crystal's structure and ground state.", "r²SCAN puts Cu's and Ag's filled d levels too high, so such a compound's gap is typically 0.6 to 1.1 eV too narrow, and can close."], "caution": "Some of these results are doubtful; see the notes after them.", "values": {"host_band_gap_eV": 1.52, "stable_charges": [1, 0, -2], "transition_levels": [{"charges": "+1/0", "above_valence_band_eV": 0.11, "below_conduction_band_eV": 1.41}, {"charges": "0/-2", "above_valence_band_eV": 1.19, "below_conduction_band_eV": 0.33}], "formation_energy_with_fermi_level_at_valence_band_top_eV": {"+2": 2.61, "+1": 2.15, "0": 2.26, "-1": 4.05, "-2": 4.64}, "formation_energy_with_fermi_level_in_mid_gap_eV": 2.26, "growth_for_these_energies": {"favours_the_defect": "most", "chemical_potentials_from_elements_at_0_K_eV": {"Se": -0.04}, "in_equilibrium_with": ["solid Sc₂Se₃ from the Materials Project", "solid AgSe₂ (structure by analogy)"]}, "opposite_growth": {"chemical_potentials_from_elements_at_0_K_eV": {"Se": -0.4}, "in_equilibrium_with": ["elemental Ag", "solid Sc₂Se₃ from the Materials Project"], "adds_to_formation_energy_eV": 0.35}, "unpaired_electrons": {"+1": 1, "0": 0, "-2": 0}}, "structure": {"cell": {"a": 3.896, "c": 6.627}, "sites": [["Ag", "1a", 0, 0, 0], ["Sc", "1b", 0, 0, 0.5], ["Se", "2d", "1/3", "2/3", 0.2683]], "relaxed_in": "r²SCAN", "starting_structure": "a calculated one from the Materials Project"}, "ground_state": {"method": "r²SCAN", "program": "our DFT code", "energy_above_hull_meV_per_atom": 0, "magnetic_order": "none"}, "notes_on_the_results": {"notes": ["Aligned by the mean electrostatic potential, HSE06's valence-band top lies 0.27 eV below r²SCAN's, and its conduction-band bottom 0.26 eV above r²SCAN's, whose gap is 0.98 eV with the supercell's settings. Unless it is said below, a deep level stays put while those edges move, so its depth changes by that edge's shift.", "The level (0/−2) takes more than one electron at once (negative U), and there the charge −1 lies 0.60 eV higher.", "At a charge of −2, it has 3 Ag at 2.66 Å, 3 Sc at 2.79 to 2.82 Å and 4 Se at 2.89 to 3.16 Å. At a charge of 0, it has 1 Se at 2.30 Å and 3 Ag at 2.59 Å, and one Se atom has moved 0.8 Å away from it. At a charge of +1, with one unpaired electron and 56% of the atoms' spin on two Se and two Ag, it has 1 Se at 2.29 Å and 3 Ag at 2.58 Å, and one Se atom has moved 0.8 Å away from it.", "From its element at 0 K, whatever else that would form, it costs 0.04 eV less.", "These numbers aren't settled, and are only for information. With the Fermi level at the valence-band top, the formation energy came out at 3.66 eV at a charge of +4.", "With the Fermi level at the valence-band top, the formation energy is 3.17 eV at a charge of +3. By these runs that charge is never stable, and in a larger cell the defect may not keep it.", "At a charge of +2, where it isn't stable, the last carriers may be the band's own, which only so small a cell holds near the defect. The level (+1/0) lies inside r²SCAN's own valence band, and would leave the gap if it moved with that edge to HSE06's. The level (+1/0) lies so near the valence-band top that the charge +1 may not be stable. Each charge's spin was chosen at a k-point that splits degenerate levels, and in PBEsol unless another came close there, so a higher one may be the true one. Only its likeliest places were calculated, so a lower one may have been missed. Only the nearest neighbours are listed, so longer bonds may be left out."], "on_the_method": {"known_error": "This sort of defect wasn't checked systematically, but donors' levels deeper than 0.1 eV were 0.4 eV from measured ones on average, and anion vacancies' 0.6 eV; formation energies were 0.5 eV off for Schottky and Frenkel pairs, nearly all in halides, and a like calculation of neutral oxygen vacancies was 0.8 eV off."}}, "run_times": {"this_property": ["Our DFT code, r²SCAN single point (4 atoms, 144 k-points): 5 s on 4 vCPUs (AMD EPYC).", "Our DFT code, HSE06 single point with band energies (4 atoms, 196 k-points, bands at 3 k-points): 34 s on 16 vCPUs (AMD EPYC).", "Our DFT code, r²SCAN single point with band energies (4 atoms, 243 k-points, bands at 4 k-points): 5 s on 4 vCPUs (AMD EPYC).", "Our DFT code, r²SCAN DFPT Γ-point phonons, permittivity and Born charges with their ground state (4 atoms, 196 k-points, 405-point k-mesh for the density and further k-points of its own for the field's response): 72 s on 4 vCPUs (AMD EPYC).", "pydefect, finite-size charge corrections, 26 runs: 2 to 4 s each on 4 vCPUs (AMD EPYC), summing to 72 s.", "Its runs, timed or not, include those on the perfect crystal, and any on an element, but not those behind its hull of competing phases."]}}